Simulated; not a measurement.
{"material": "amorphous Sc₀.₉Sr₀.₁O₁.₄₅ on Si", "family": "amorphous insulators on silicon, germanium and other cubic channels", "design": {"channel": "Si", "host": "Sc", "guest": "Sr", "share": 0.1, "nitrogen": 0}, "what": "one periodic stack of amorphous Sc₀.₉Sr₀.₁O₁.₄₅ and Si(001), with two interfaces", "formula": "Sc44Sr5O87Si88", "method": "A stack is periodic, with two abrupt interfaces on Si(001), and has no native oxide, interlayer, hydrogen or fixed charge. The insulator has just enough extra anions to take the electrons of the faces' cut bonds. The insulator was melted and quenched between the faces by the learned potential PET-MAD, with every mass set to 25 u, under restraints that keep the channel whole, its back bonds free of anions, the anions apart and the film unpolarised. Then r²SCAN relaxed it for up to about eight steps at one k-point, with the channel's inner planes held, and lined up the two sides by the potentials at their atoms. The insulator's edges are medians over 6 cells of the glass alone, which PET-MAD quenched and r²SCAN relaxed. They are from PBE0 with 1/ε∞ of exact exchange, in one snapshot of PET-MAD's zero-point and 300 K vibrations. The channel's edges are HSE06's at r²SCAN's lattice, with the valence edge raised as spin–orbit coupling raises r²SCAN's. The code is our DFT code, but for the channel's lattice and spin–orbit shift and the glass's ε∞, which are VASP's.", "check_against_measurements": {"summary": "This method failed its check, against internal photoemission from one group on 12 channels and photoemission from seven groups on silicon. Between channels, a change in the insulator's conduction edge over the channel's valence edge was 0.68 eV off (root mean square), where 0.5 was allowed and predicting no change gives 0.70. A change of insulator was 0.69 eV off for electrons, against 0.64, and 0.87 for holes, against 0.92. Without silica, both were about twice as far off as predicting no change. Against internal photoemission, the conduction edges of insulators other than silica lay 0.5 eV too low on silicon, on average, and 0.5 eV too high on germanium. Barriers for holes were 0.7 eV too high on average, and Al₂O₃'s and HfO₂'s on silicon 0.9 to 2.3 eV too high. Nine of the alloy channels weren't compared, SiGe among them. The channel's gap, which the barrier for electrons subtracts, is unchecked, as are the density, the permittivity and the bonds.", "properties": {}}, "caveats": ["The potential feels no long-range field, and it sets where the ions near the interface end up, and so the interface's dipole. Melting eight pairs again in r²SCAN moved their mean barriers by up to 0.7 eV, and the standard errors leave that out.", "A stack has a gap if r²SCAN gives it over 0.3 eV at its one k-point. The others are averaged in, and the mean is unsound if they are the majority.", "By our own rule, a cell is partly crystallised if its cations' strongest Bragg peak is over half a perfect crystal's. Glassy ones have 0.15 to 0.4 of it, and some lie between.", "The hybrid's gaps of these glasses can miss those of real films by about 2 eV either way. Silica's is 9.9 eV against a measured 8.9 (Afanas'ev and Stesmans, 2000)."], "against_photoemission": "This very pair wasn't compared. In the check's Sc₂O₃ on Si, the insulator's conduction edge over the channel's valence edge is 0.33 eV below one group's measured value, and the barrier for holes is 0.51 eV above what follows from that group's gap of the insulator. This design may miss by another amount.", "this_stack": {"electron_barrier_ev": 1.298, "hole_barrier_ev": 3.497, "r2scan_gap_at_one_k_point_ev": 1.242}, "mean_of_all_stacks": {"electron_barrier_ev": 1.682, "hole_barrier_ev": 3.112, "percent_with_a_gap": 100.0}, "partly_crystallised": false, "strongest_bragg_peak_of_the_cations": 0.33, "mean_atom_of_the_channel_faces": {"bonds_to_insulator_anions": 2.0, "bonds_to_insulator_cations": 0.0, "bonds_along_the_face": 0.0, "share_with_under_four_bonds": 0.0}, "largest_force_left_ev_angstrom": 0.07, "quench_ps": 14.1, "structure_from_learned_potential": {"lattice_angstrom": [[10.88, 0.0, 0.0], [0.0, 10.88, 0.0], [0.0, 0.0, 32.318]], "sites_fractional": [["Si", 0.9731, 0.9881, 0.4216], ["Si", 0.2726, 0.2801, 0.4188], ["Si", 0.0222, 0.5396, 0.4247], ["Si", 0.2369, 0.7422, 0.4251], ["Si", 0.5139, 0.0419, 0.4225], ["Si", 0.7276, 0.2479, 0.416], ["Si", 0.4915, 0.4834, 0.4173], ["Si", 0.7696, 0.7767, 0.4267], ["Si", 0.1203, 0.386, 0.382], ["Si", 0.3722, 0.132, 0.3768], ["Si", 0.1231, 0.8789, 0.3817], ["Si", 0.3754, 0.6326, 0.3814], ["Si", 0.6231, 0.3799, 0.372], ["Si", 0.8702, 0.128, 0.3786], ["Si", 0.6216, 0.8824, 0.3848], ["Si", 0.8742, 0.6348, 0.3812], ["Si", 0.001, 0.2534, 0.3385], ["Si", 0.2479, 0.9996, 0.3376], ["Si", 0.0018, 0.754, 0.3375], ["Si", 0.2515, 0.5039, 0.3381], ["Si", 0.4985, 0.2501, 0.3338], ["Si", 0.7469, 0.9991, 0.3377], ["Si", 0.5024, 0.7547, 0.3393], ["Si", 0.7562, 0.5071, 0.3363], ["Si", 0.125, 0.125, 0.2946], ["Si", 0.375, 0.375, 0.2946], ["Si", 0.125, 0.625, 0.2946], ["Si", 0.375, 0.875, 0.2946], ["Si", 0.625, 0.125, 0.2946], ["Si", 0.875, 0.375, 0.2946], ["Si", 0.625, 0.625, 0.2946], ["Si", 0.875, 0.875, 0.2946], ["Si", 0.0, 0.0, 0.2525], ["Si", 0.25, 0.25, 0.2525], ["Si", 0.0, 0.5, 0.2525], ["Si", 0.25, 0.75, 0.2525], ["Si", 0.5, 0.0, 0.2525], ["Si", 0.75, 0.25, 0.2525], ["Si", 0.5, 0.5, 0.2525], ["Si", 0.75, 0.75, 0.2525], ["Si", 0.125, 0.375, 0.2104], ["Si", 0.375, 0.125, 0.2104], ["Si", 0.125, 0.875, 0.2104], ["Si", 0.375, 0.625, 0.2104], ["Si", 0.625, 0.375, 0.2104], ["Si", 0.875, 0.125, 0.2104], ["Si", 0.625, 0.875, 0.2104], ["Si", 0.875, 0.625, 0.2104], ["Si", 0.0, 0.25, 0.1683], ["Si", 0.25, 0.0, 0.1683], ["Si", 0.0, 0.75, 0.1683], ["Si", 0.25, 0.5, 0.1683], ["Si", 0.5, 0.25, 0.1683], ["Si", 0.75, 0.0, 0.1683], ["Si", 0.5, 0.75, 0.1683], ["Si", 0.75, 0.5, 0.1683], ["Si", 0.125, 0.125, 0.1262], ["Si", 0.375, 0.375, 0.1262], ["Si", 0.125, 0.625, 0.1262], ["Si", 0.375, 0.875, 0.1262], ["Si", 0.625, 0.125, 0.1262], ["Si", 0.875, 0.375, 0.1262], ["Si", 0.625, 0.625, 0.1262], ["Si", 0.875, 0.875, 0.1262], ["Si", 0.0023, 0.9964, 0.0822], ["Si", 0.2572, 0.2448, 0.0847], ["Si", 0.0026, 0.4931, 0.084], ["Si", 0.2552, 0.7472, 0.0821], ["Si", 0.5056, 0.9897, 0.0848], ["Si", 0.753, 0.2517, 0.0817], ["Si", 0.5062, 0.4917, 0.0816], ["Si", 0.7581, 0.7413, 0.0835], ["Si", 0.1323, 0.3684, 0.0432], ["Si", 0.378, 0.1102, 0.0438], ["Si", 0.1253, 0.8661, 0.0383], ["Si", 0.3859, 0.6206, 0.0397], ["Si", 0.6311, 0.3688, 0.0342], ["Si", 0.888, 0.1343, 0.0399], ["Si", 0.6309, 0.863, 0.0422], ["Si", 0.8759, 0.6083, 0.0395], ["Si", 0.0388, 0.2362, 0.9939], ["Si", 0.2341, 0.0133, 0.9987], ["Si", 0.0229, 0.7095, 0.9987], ["Si", 0.2423, 0.5054, 0.0013], ["Si", 0.5229, 0.2027, 0.0003], ["Si", 0.7461, 0.0102, 0.0063], ["Si", 0.5325, 0.7202, 0.9958], ["Si", 0.744, 0.5106, 0.9872], ["O", 0.9431, 0.7471, 0.7455], ["O", 0.9536, 0.5072, 0.4684], ["O", 0.1685, 0.2404, 0.8076], ["O", 0.4724, 0.7754, 0.9546], ["O", 0.9582, 0.2724, 0.757], ["O", 0.5502, 0.5215, 0.7258], ["Sc", 0.5172, 0.6656, 0.7915], ["O", 0.4412, 0.283, 0.7381], ["O", 0.0345, 0.5171, 0.6919], ["O", 0.9783, 0.9065, 0.8833], ["O", 0.3469, 0.2535, 0.8826], ["Sc", 0.4227, 0.3719, 0.922], ["O", 0.6185, 0.1516, 0.433], ["O", 0.7613, 0.0005, 0.7292], ["O", 0.0033, 0.4686, 0.5853], ["O", 0.0006, 0.2832, 0.6623], ["O", 0.2682, 0.0222, 0.7615], ["O", 0.4659, 0.8446, 0.7882], ["O", 0.6245, 0.7144, 0.5772], ["Sc", 0.0685, 0.2989, 0.6019], ["O", 0.7485, 0.1416, 0.5872], ["Sc", 0.9594, 0.4334, 0.5279], ["O", 0.6399, 0.6212, 0.9806], ["O", 0.9725, 0.2908, 0.8587], ["O", 0.5629, 0.4985, 0.4613], ["O", 0.5583, 0.9319, 0.5374], ["O", 0.0193, 0.2987, 0.95], ["O", 0.0271, 0.5838, 0.8009], ["O", 0.824, 0.5142, 0.7489], ["Sc", 0.1701, 0.3849, 0.691], ["Sc", 0.0989, 0.1217, 0.7657], ["O", 0.2135, 0.6982, 0.89], ["Sc", 0.412, 0.269, 0.6154], ["O", 0.3847, 0.0932, 0.593], ["Sc", 0.1669, 0.877, 0.8743], ["Sc", 0.6137, 0.9164, 0.7574], ["O", 0.1599, 0.0764, 0.8793], ["Sc", 0.2295, 0.9896, 0.5907], ["O", 0.6822, 0.7295, 0.7628], ["O", 0.7631, 0.5279, 0.8322], ["Sc", 0.7464, 0.5072, 0.4739], ["Sc", 0.7299, 0.8004, 0.6271], ["O", 0.5253, 0.0683, 0.8843], ["O", 0.0603, 0.1, 0.6049], ["Sc", 0.8855, 0.372, 0.7057], ["O", 0.5238, 0.2667, 0.5642], ["Sc", 0.0494, 0.3848, 0.8004], ["O", 0.126, 0.8526, 0.6284], ["Sc", 0.3606, 0.1147, 0.718], ["O", 0.3315, 0.8473, 0.5657], ["Sc", 0.4566, 0.5837, 0.6687], ["O", 0.8499, 0.7266, 0.6672], ["Sc", 0.8808, 0.027, 0.5974], ["O", 0.2057, 0.7628, 0.7241], ["O", 0.6359, 0.103, 0.9851], ["O", 0.4491, 0.0323, 0.4673], ["Sc", 0.3613, 0.9177, 0.5086], ["O", 0.1318, 0.6058, 0.9873], ["O", 0.5282, 0.4703, 0.8082], ["O", 0.6968, 0.8907, 0.8896], ["O", 0.7341, 0.2723, 0.8169], ["O", 0.2918, 0.974, 0.955], ["O", 0.802, 0.4721, 0.943], ["Sc", 0.853, 0.6523, 0.7896], ["O", 0.9477, 0.0665, 0.8035], ["Sc", 0.1926, 0.6179, 0.8332], ["O", 0.5552, 0.1966, 0.6552], ["Sc", 0.6957, 0.4192, 0.7823], ["Sc", 0.7264, 0.6163, 0.7015], ["O", 0.873, 0.8825, 0.4367], ["O", 0.6349, 0.0258, 0.8049], ["O", 0.158, 0.4517, 0.8564], ["Sc", 0.8545, 0.8392, 0.9193], ["Sr", 0.039, 0.5037, 0.9245], ["O", 0.3678, 0.7293, 0.6431], ["Sc", 0.1696, 0.2673, 0.8674], ["O", 0.824, 0.8646, 0.5716], ["O", 0.3875, 0.3768, 0.4289], ["O", 0.9605, 0.7266, 0.953], ["O", 0.3139, 0.5011, 0.6971], ["Sc", 0.4742, 0.8059, 0.5993], ["O", 0.1319, 0.1193, 0.9885], ["Sc", 0.3977, 0.72, 0.9025], ["Sr", 0.0255, 0.6491, 0.6288], ["Sc", 0.6941, 0.809, 0.5321], ["O", 0.7988, 0.957, 0.9623], ["O", 0.8188, 0.9654, 0.6513], ["O", 0.7804, 0.466, 0.5304], ["Sc", 0.5485, 0.9094, 0.8497], ["O", 0.1623, 0.8082, 0.8182], ["Sr", 0.5112, 0.2218, 0.8281], ["Sc", 0.8011, 0.1452, 0.7751], ["O", 0.1751, 0.4454, 0.7566], ["Sc", 0.9648, 0.0874, 0.864], ["O", 0.5136, 0.9988, 0.7131], ["O", 0.0283, 0.0136, 0.7138], ["Sc", 0.0906, 0.6235, 0.7402], ["O", 0.5389, 0.7109, 0.8523], ["O", 0.8045, 0.144, 0.8934], ["O", 0.6089, 0.6978, 0.6631], ["Sc", 0.6474, 0.046, 0.6737], ["O", 0.5884, 0.9386, 0.6248], ["O", 0.7675, 0.3301, 0.455], ["Sc", 0.6728, 0.052, 0.9196], ["O", 0.2457, 0.237, 0.466], ["O", 0.2729, 0.0276, 0.6658], ["O", 0.3624, 0.8992, 0.8749], ["Sc", 0.7915, 0.3186, 0.8767], ["Sc", 0.596, 0.527, 0.8661], ["O", 0.0382, 0.2715, 0.5369], ["O", 0.1333, 0.6354, 0.4367], ["O", 0.1918, 0.2112, 0.7138], ["Sc", 0.1022, 0.1116, 0.6698], ["Sc", 0.8988, 0.8881, 0.7071], ["O", 0.7316, 0.716, 0.4719], ["Sr", 0.487, 0.2664, 0.4905], ["O", 0.7202, 0.2801, 0.7327], ["O", 0.6055, 0.3543, 0.8881], ["O", 0.3315, 0.6274, 0.7884], ["Sc", 0.1222, 0.1492, 0.5], ["O", 0.0204, 0.0589, 0.4618], ["O", 0.4469, 0.5435, 0.9016], ["O", 0.2992, 0.803, 0.4651], ["O", 0.4561, 0.219, 0.9559], ["O", 0.2208, 0.0265, 0.5282], ["Sc", 0.35, 0.0708, 0.9069], ["Sc", 0.5816, 0.3447, 0.6951], ["Sc", 0.3658, 0.4548, 0.7548], ["Sr", 0.6967, 0.3816, 0.5966], ["O", 0.2316, 0.3176, 0.6289], ["O", 0.2847, 0.4399, 0.9589], ["Sc", 0.5703, 0.0786, 0.5788], ["Sc", 0.2823, 0.8429, 0.775], ["O", 0.5004, 0.4279, 0.6396], ["Sc", 0.2497, 0.8441, 0.671], ["O", 0.7464, 0.446, 0.6711]]}, "structure_after_r2scan": {"lattice_angstrom": [[10.88, 0.0, 0.0], [0.0, 10.88, 0.0], [0.0, 0.0, 32.318]], "sites_fractional": [["Si", 0.9687, 0.9849, 0.4207], ["Si", 0.2692, 0.2802, 0.4186], ["Si", 0.0187, 0.5381, 0.4248], ["Si", 0.2316, 0.739, 0.4246], ["Si", 0.5107, 0.0399, 0.4221], ["Si", 0.724, 0.2453, 0.4165], ["Si", 0.4876, 0.4827, 0.4171], ["Si", 0.7668, 0.7756, 0.4266], ["Si", 0.1168, 0.3854, 0.3822], ["Si", 0.3694, 0.1316, 0.3771], ["Si", 0.1205, 0.8776, 0.3819], ["Si", 0.3727, 0.6324, 0.3816], ["Si", 0.6206, 0.3782, 0.3725], ["Si", 0.8676, 0.1275, 0.3789], ["Si", 0.6192, 0.8809, 0.3849], ["Si", 0.8714, 0.6335, 0.3816], ["Si", 0.9995, 0.2519, 0.3383], ["Si", 0.2466, 0.9982, 0.3375], ["Si", 0.0005, 0.7526, 0.3374], ["Si", 0.2503, 0.5024, 0.3381], ["Si", 0.4966, 0.2485, 0.3338], ["Si", 0.7454, 0.9983, 0.3376], ["Si", 0.5008, 0.7532, 0.339], ["Si", 0.7543, 0.5049, 0.3364], ["Si", 0.125, 0.125, 0.2946], ["Si", 0.375, 0.375, 0.2946], ["Si", 0.125, 0.625, 0.2946], ["Si", 0.375, 0.875, 0.2946], ["Si", 0.625, 0.125, 0.2946], ["Si", 0.875, 0.375, 0.2946], ["Si", 0.625, 0.625, 0.2946], ["Si", 0.875, 0.875, 0.2946], ["Si", 0.0, 0.0, 0.2525], ["Si", 0.25, 0.25, 0.2525], ["Si", 0.0, 0.5, 0.2525], ["Si", 0.25, 0.75, 0.2525], ["Si", 0.5, 0.0, 0.2525], ["Si", 0.75, 0.25, 0.2525], ["Si", 0.5, 0.5, 0.2525], ["Si", 0.75, 0.75, 0.2525], ["Si", 0.125, 0.375, 0.2104], ["Si", 0.375, 0.125, 0.2104], ["Si", 0.125, 0.875, 0.2104], ["Si", 0.375, 0.625, 0.2104], ["Si", 0.625, 0.375, 0.2104], ["Si", 0.875, 0.125, 0.2104], ["Si", 0.625, 0.875, 0.2104], ["Si", 0.875, 0.625, 0.2104], ["Si", 0.0, 0.25, 0.1683], ["Si", 0.25, 0.0, 0.1683], ["Si", 0.0, 0.75, 0.1683], ["Si", 0.25, 0.5, 0.1683], ["Si", 0.5, 0.25, 0.1683], ["Si", 0.75, 0.0, 0.1683], ["Si", 0.5, 0.75, 0.1683], ["Si", 0.75, 0.5, 0.1683], ["Si", 0.125, 0.125, 0.1262], ["Si", 0.375, 0.375, 0.1262], ["Si", 0.125, 0.625, 0.1262], ["Si", 0.375, 0.875, 0.1262], ["Si", 0.625, 0.125, 0.1262], ["Si", 0.875, 0.375, 0.1262], ["Si", 0.625, 0.625, 0.1262], ["Si", 0.875, 0.875, 0.1262], ["Si", 0.0016, 0.9997, 0.0822], ["Si", 0.2535, 0.2479, 0.0846], ["Si", 0.0007, 0.4945, 0.0842], ["Si", 0.254, 0.7484, 0.083], ["Si", 0.504, 0.9919, 0.085], ["Si", 0.756, 0.2511, 0.082], ["Si", 0.5058, 0.4929, 0.0828], ["Si", 0.7532, 0.746, 0.0839], ["Si", 0.1272, 0.3701, 0.0421], ["Si", 0.3797, 0.1176, 0.0449], ["Si", 0.127, 0.8716, 0.0398], ["Si", 0.3837, 0.6213, 0.0415], ["Si", 0.6347, 0.3742, 0.0372], ["Si", 0.8896, 0.136, 0.0377], ["Si", 0.6252, 0.8655, 0.0411], ["Si", 0.8746, 0.6162, 0.042], ["Si", 0.0435, 0.2357, 0.9903], ["Si", 0.2404, 0.0162, 0.0013], ["Si", 0.0193, 0.7193, 0.0015], ["Si", 0.2366, 0.5125, 0.0032], ["Si", 0.526, 0.2149, 0.0035], ["Si", 0.7416, 0.0143, 0.0064], ["Si", 0.5245, 0.7181, 0.9962], ["Si", 0.7441, 0.5182, 0.992], ["O", 0.9247, 0.7322, 0.7448], ["O", 0.9502, 0.5028, 0.4689], ["O", 0.1464, 0.2252, 0.8118], ["O", 0.4564, 0.7557, 0.9537], ["O", 0.9408, 0.2627, 0.7565], ["O", 0.5365, 0.5101, 0.7238], ["Sc", 0.4954, 0.6598, 0.7905], ["O", 0.4265, 0.275, 0.7363], ["O", 0.018, 0.5067, 0.6931], ["O", 0.943, 0.8874, 0.8803], ["O", 0.3133, 0.2377, 0.8874], ["Sc", 0.3971, 0.367, 0.9216], ["O", 0.6162, 0.1477, 0.4341], ["O", 0.7445, 0.9887, 0.7298], ["O", 0.9927, 0.4609, 0.5859], ["O", 0.9874, 0.2739, 0.6626], ["O", 0.2512, 0.0132, 0.7634], ["O", 0.4428, 0.8337, 0.7862], ["O", 0.6116, 0.7096, 0.5762], ["Sc", 0.0554, 0.2907, 0.602], ["O", 0.7345, 0.1362, 0.5887], ["Sc", 0.9511, 0.4278, 0.5276], ["O", 0.6387, 0.6258, 0.982], ["O", 0.9437, 0.2736, 0.8554], ["O", 0.5588, 0.4985, 0.4613], ["O", 0.5427, 0.9262, 0.5389], ["O", 0.0362, 0.2878, 0.9433], ["O", 0.0071, 0.5681, 0.8007], ["O", 0.8024, 0.5018, 0.7472], ["Sc", 0.1544, 0.3746, 0.6914], ["Sc", 0.0843, 0.1128, 0.7669], ["O", 0.1832, 0.6847, 0.8905], ["Sc", 0.3966, 0.2621, 0.6142], ["O", 0.3706, 0.0844, 0.5948], ["Sc", 0.1313, 0.8586, 0.8731], ["Sc", 0.5951, 0.9067, 0.758], ["O", 0.126, 0.0573, 0.8808], ["Sc", 0.2156, 0.9836, 0.5894], ["O", 0.663, 0.7186, 0.7631], ["O", 0.7385, 0.5081, 0.8297], ["Sc", 0.7418, 0.5047, 0.4729], ["Sc", 0.7143, 0.7946, 0.626], ["O", 0.4961, 0.0577, 0.8852], ["O", 0.0457, 0.092, 0.6057], ["Sc", 0.8694, 0.3635, 0.7041], ["O", 0.5092, 0.2576, 0.5635], ["Sc", 0.034, 0.3687, 0.802], ["O", 0.1093, 0.8455, 0.6287], ["Sc", 0.3427, 0.1043, 0.7187], ["O", 0.3164, 0.8421, 0.565], ["Sc", 0.4397, 0.5758, 0.6675], ["O", 0.834, 0.7181, 0.6662], ["Sc", 0.8666, 0.0206, 0.5976], ["O", 0.187, 0.7544, 0.7234], ["O", 0.6306, 0.1083, 0.987], ["O", 0.4446, 0.0282, 0.4671], ["Sc", 0.3512, 0.916, 0.5075], ["O", 0.1281, 0.6157, 0.9898], ["O", 0.5018, 0.4606, 0.8053], ["O", 0.6676, 0.8826, 0.8939], ["O", 0.7029, 0.2577, 0.8113], ["O", 0.3005, 0.9727, 0.9581], ["O", 0.8096, 0.4802, 0.9492], ["Sc", 0.8329, 0.6372, 0.7882], ["O", 0.9277, 0.0533, 0.8015], ["Sc", 0.1723, 0.6015, 0.8337], ["O", 0.5401, 0.1878, 0.6528], ["Sc", 0.6672, 0.4089, 0.7781], ["Sc", 0.7112, 0.6069, 0.6995], ["O", 0.87, 0.8805, 0.4379], ["O", 0.6083, 0.0088, 0.8071], ["O", 0.1307, 0.4379, 0.8585], ["Sc", 0.8284, 0.8302, 0.9222], ["Sr", 0.0318, 0.5121, 0.928], ["O", 0.3526, 0.7221, 0.6421], ["Sc", 0.132, 0.2559, 0.8756], ["O", 0.8064, 0.8627, 0.5712], ["O", 0.3828, 0.3776, 0.4296], ["O", 0.9555, 0.7405, 0.9561], ["O", 0.2968, 0.495, 0.6967], ["Sc", 0.4601, 0.7996, 0.5979], ["O", 0.1393, 0.1207, 0.9882], ["Sc", 0.3714, 0.7078, 0.9027], ["Sr", 0.0121, 0.6396, 0.6292], ["Sc", 0.6805, 0.8053, 0.5308], ["O", 0.7877, 0.9637, 0.9608], ["O", 0.8042, 0.9577, 0.6517], ["O", 0.7735, 0.4637, 0.5305], ["Sc", 0.5272, 0.8987, 0.8514], ["O", 0.136, 0.7907, 0.8173], ["Sr", 0.482, 0.2083, 0.8286], ["Sc", 0.7892, 0.1393, 0.7708], ["O", 0.1615, 0.431, 0.7573], ["Sc", 0.9333, 0.0694, 0.862], ["O", 0.4986, 0.9949, 0.7138], ["O", 0.011, 0.0041, 0.7144], ["Sc", 0.076, 0.6122, 0.741], ["O", 0.5207, 0.7021, 0.8511], ["O", 0.7732, 0.134, 0.8892], ["O", 0.5927, 0.6902, 0.6621], ["Sc", 0.6322, 0.0392, 0.6741], ["O", 0.5726, 0.9308, 0.6258], ["O", 0.7623, 0.3258, 0.4566], ["Sc", 0.6466, 0.0494, 0.921], ["O", 0.2424, 0.2361, 0.4661], ["O", 0.257, 0.0187, 0.6675], ["O", 0.3322, 0.882, 0.8739], ["Sc", 0.7644, 0.3064, 0.8687], ["Sc", 0.5686, 0.5161, 0.8627], ["O", 0.0295, 0.2657, 0.5374], ["O", 0.1288, 0.6335, 0.4382], ["O", 0.175, 0.2012, 0.7148], ["Sc", 0.0861, 0.1011, 0.6704], ["Sc", 0.8831, 0.878, 0.707], ["O", 0.7265, 0.7153, 0.4722], ["Sr", 0.4831, 0.2633, 0.489], ["O", 0.7062, 0.2671, 0.7278], ["O", 0.5831, 0.3469, 0.885], ["O", 0.3085, 0.6185, 0.788], ["Sc", 0.1157, 0.1488, 0.4986], ["O", 0.017, 0.0562, 0.461], ["O", 0.4121, 0.5322, 0.894], ["O", 0.2928, 0.7981, 0.4656], ["O", 0.4659, 0.2461, 0.9595], ["O", 0.2117, 0.0263, 0.5282], ["Sc", 0.3172, 0.0506, 0.9044], ["Sc", 0.5657, 0.3356, 0.6919], ["Sc", 0.3499, 0.4452, 0.7539], ["Sr", 0.682, 0.375, 0.5942], ["O", 0.2176, 0.3108, 0.6295], ["O", 0.2732, 0.4503, 0.9595], ["Sc", 0.5562, 0.0725, 0.5798], ["Sc", 0.2594, 0.8315, 0.7754], ["O", 0.4838, 0.4203, 0.6384], ["Sc", 0.2343, 0.8355, 0.6705], ["O", 0.732, 0.4389, 0.6688]]}, "definitions": "The barrier for holes is the channel's valence edge less the insulator's, and that for electrons is the insulator's conduction edge less the channel's. By our own rule, the glass's valence edge passes over one filled level for every 20 anions, which in oxides usually puts it 0.2 to 0.7 eV under the highest, and with nitrogen can put it further. Its conduction edge passes over up to as many empty levels that are spread over fewer than ten atoms.", "run_times": ["r²SCAN and HSE06 on the channel's crystal in our DFT code (8 atoms): 26 s on 16 vCPUs (Intel Xeon).", "melt, quench and vibrations of the glass with PET-MAD, 6 runs (103 atoms): 1,212 to 1,484 s each on 4 vCPUs (Intel Xeon).", "r²SCAN relaxation of the glass in our DFT code, 6 runs (103 atoms): 167 to 566 s each on 16 vCPUs (AMD EPYC, Intel Xeon).", "levels of the glass in our DFT code, once with HSE06 and twice with dielectric-dependent PBE0, 6 runs (103 atoms): 235 to 528 s each on 16 vCPUs (AMD EPYC, Intel Xeon).", "melt and quench of the insulator on the channel with PET-MAD, 10 runs (224 atoms): 611 to 2,261 s each on 16 vCPUs (AMD EPYC, Intel Xeon).", "r²SCAN relaxation of the stack in our DFT code, 10 runs (224 atoms): 129 to 383 s each on 16 vCPUs (AMD EPYC, Intel Xeon)."]}